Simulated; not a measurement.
{"formula": "V5Mn", "space_group": "Cmmm", "property": "plasma frequency and Fermi velocity", "method": {"name": "r²SCAN", "program": "The DFT code and BoltzTraP2 26.3.1", "known_error": "In our tests on 28 metals, its plasma frequencies missed the measured ones by 13% in the median and were mostly too high, most of all in the magnets Fe and FeSn, at 1.7 and 2.6 times the measured."}, "notes": ["BoltzTraP2 interpolated the bands from 240 irreducible k-points. The sums over the Fermi surface are at 300 K, without spin–orbit coupling. The plasma frequency is Drude's, unscreened. All electrons are taken to have one mean free path λ, which isn't calculated. Correlations that make electrons heavier are left out.", "These are the figures of the magnetic order that is given, and can change much with that order.", "The remaining notes are on the crystal's structure and ground state.", "r²SCAN can give a metal moments that are too large, or that the real one lacks, and can choose the wrong order."], "structure": {"cell": {"a": 4.211, "b": 12.559, "c": 2.96}, "sites": [["V", "2a", 0, 0, 0], ["V", "4i", 0, 0.3341, 0], ["V", "4j", 0, 0.169, 0.5], ["Mn", "2c", 0.5, 0, 0.5]], "relaxed_in": "r²SCAN", "starting_structure": "a calculated one from the Alexandria database"}, "values": {"plasma_frequency_eV": 4.61, "rms_fermi_velocity_1e5_m_per_s": 3.25, "resistivity_times_mean_free_path_1e-16_ohm_m2": 8.12, "lowest_plasma_frequency_eV": 3.06, "highest_plasma_frequency_eV": 6.02, "resistivity_times_mean_free_path_along_best_axis_1e-16_ohm_m2": 4.71, "resistivity_times_mean_free_path_along_worst_axis_1e-16_ohm_m2": 19.1}, "ground_state": {"method": "r²SCAN", "program": "dft", "energy_above_hull_meV_per_atom": 14, "magnetic_order": "antiferromagnetic"}, "notes_on_the_results": {"notes": ["The plasma frequency is 6.02 eV along c, 4.26 along a and 3.06 along b, with a root mean square of 4.61. On their own k-mesh, these sums have 1.01 states per eV and atom at the Fermi level.", "The resistivity times λ is 4.71 × 10⁻¹⁶ Ω m² along c, 9.54 along a and 19.1 along b, with a harmonic mean of 8.12."]}, "run_times": {"this_property": ["r²SCAN single point with band energies, 3 runs (12 atoms, 528 k-points, spin-polarised): from 20 s (bands at 98 k-points) to 35 s (bands at 320 k-points) on 16 vCPUs (AMD EPYC), summing to 82 s.", "BoltzTraP2, band interpolation and Boltzmann transport, 2 runs (12 atoms, 30 bands): 8 s (98 irreducible k-points) and 8 s (240 irreducible k-points) on 4 vCPUs (Intel Xeon).", "Together these used 23 vCPU-minutes."]}}